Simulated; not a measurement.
{"formula": "Ba5AuBi2O", "space_group": "P4/mmm", "property": "Bader charges", "method": {"name": "r²SCAN+rVV10, with Bader's analysis of the density", "program": "our DFT code", "known_error": "In our tests on over 100 crystals, our DFT code's and VASP's mean charges of an element differed by 0.01 e in the median, and by about 0.3 e at most, in perchlorates, where our DFT code's match a calculation with all the electrons."}, "notes": ["A Bader charge is not an oxidation state: in a salt it's usually smaller, and in an alloy it also counts how the atoms share the space.", "Our own script averages the atoms' charges, and gives any maximum of the density on a bond between two like atoms of a non-metal or metalloid to those atoms.", "Electrons between the atoms, as in an electride, count as an atom's unless the density has a maximum there.", "The values leave out spin–orbit coupling."], "values": {"mean_charges_e": {"Ba": 1.29, "Au": -1.3, "Bi": -1.84, "O": -1.48}, "mean_basin_volumes_Å3": {"Ba": 30.1, "Au": 52.6, "Bi": 59.1, "O": 16.8}}, "structure": {"cell": {"a": 5.205, "c": 12.479}, "sites": [["Ba", "1a", 0, 0, 0], ["Ba", "2e", 0, 0.5, 0.5], ["Ba", "2h", 0.5, 0.5, 0.2494], ["Au", "1c", 0.5, 0.5, 0], ["Bi", "2g", 0, 0, 0.2915], ["O", "1d", 0.5, 0.5, 0.5]], "relaxed_in": "r²SCAN+rVV10", "starting_structure": "a calculated one from the Alexandria database"}, "ground_state": {"method": "r²SCAN+rVV10", "program": "our DFT code", "energy_above_hull_meV_per_atom": 82, "magnetic_order": "none"}, "run_times": {"this_property": ["Our DFT code, r²SCAN+rVV10 single point with Bader charges (9 atoms, 256 k-points): 35 s on 4 vCPUs (AMD EPYC)."]}}